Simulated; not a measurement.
{"formula": "Y2CuS4", "space_group": "P2_1/m", "property": "optical response and colour of a metal", "method": {"name": "r²SCAN", "program": "dft", "known_error": "In our tests on 21 metals, its reflectance near 633 nm missed the measured one by 4 percentage points in the median, but by 19 to 28 in copper, TiN and AuAl₂, and in an earlier test by 38 in VN."}, "notes": ["The spectrum is that of independent particles, without local fields or spin–orbit coupling. The free electrons' damping isn't calculated, but taken as 0.1 eV. The transitions between bands are smeared by 0.1 eV, and their lifetimes, which would smooth peaks and dips, are left out.", "A reflectance is a flat surface's at normal incidence, and the colour is that of its mirror reflection in daylight. They and ε are means over polarisations. The film is free-standing and has that mean ε, and the sunlight is AM1.5G. The sphere is far smaller than the wavelength, and a value for a range is a mean over photon energy. The dip is the lowest clear local minimum from 390 to 750 nm, and its place is only rough.", "The lowest plasmon is taken as the first energy at which ε₁ rises through zero with an ε₂ under 2, or under 5 if that zero is sharp. The strongest peak of energy loss can lie far higher. Over 8 eV ε₁ often grazes zero, so the plasmon can be many eV wide, and another zero could have counted. Its energy hasn't been tested against measurement."], "caution": "Some of these results are doubtful; see the notes after them.", "values": {"unscreened_plasma_energy_of_free_electrons_eV": 3.24, "least_unscreened_plasma_energy_over_polarisations_eV": 0.1, "polarisation_of_plasmon_and_onset": "in the direction in which the crystal conducts best", "lowest_plasmon_eV": 18.1, "interband_onset_eV": 1.3, "reflectance_percent": {"450 nm": 26, "550 nm": 24, "633 nm": 25, "650 nm": 27}, "permittivity_at_633_nm": {"ε1": 6.9, "ε2": 1.6}, "dip_in_reflectance": {"wavelength_nm": 560, "reflectance_percent": 24}, "interband_ε2": {"0.5 eV": 0.0, "0.75 eV": 0.0, "1 eV": 0.11, "1.25 eV": 0.41, "1.5 eV": 0.95, "2 eV": 1.6, "3 eV": 3.9, "5 eV": 9.0}, "colour_CIELAB": {"L*": 56, "a*": 2, "b*": -3, "C*": 3}, "sunlight_absorbed_by_an_opaque_piece_percent": 65, "daylight_through_a_10_nm_film_percent": 71, "width_of_hyperbolic_range_eV": 1.37, "absorption_of_a_small_sphere_in_water_um2_per_um3": {"400 to 700 nm": 8.7, "700 to 1350 nm": 8.4}, "mean_interband_ε2_from_800_to_2500_nm": 0.28}, "structure": {"cell": {"a": 6.629, "b": 5.605, "c": 7.728, "beta": 106.95}, "sites": [["Y", "2e", 0.2325, 0.25, 0.4347], ["Y", "2e", 0.2382, 0.25, 0.9328], ["Cu", "2e", 0.7509, 0.25, 0.8133], ["S", "2e", 0.9329, 0.25, 0.6084], ["S", "2e", 0.9333, 0.25, 0.1086], ["S", "4f", 0.4852, 0.5123, 0.7444]], "relaxed_in": "r²SCAN", "starting_structure": "a calculated one from the Alexandria database"}, "ground_state": {"method": "r²SCAN", "program": "dft", "energy_above_hull_meV_per_atom": 92, "magnetic_order": "none"}, "notes_on_the_results": {"notes": ["The free electrons' plasma energy is 3.24 eV (5.6 along b, 0.2 at 32° from a and 0.1 at 49° from c). The plasmon is given for light polarised in the direction in which the crystal conducts best. That polarisation's ε₁ first rises through zero at 1.95 eV, but with an ε₂ of 2.4 that is too damped to count as a plasmon. With such a loss a zero counts only if its width is under a fifth of its energy, and this one's width is 0.52 eV. The lowest zero that is sharp, or has little loss, is the plasmon at 18.10 eV.", "Up to 8 eV, the mean ε₂ of the transitions between bands has a local peak of 9.3 at 4.6 eV. For light polarised in the direction in which the crystal conducts best, the ε₂ of the transitions between bands first reaches 1 at 1.30 eV. A clear window, in which it stays under 1 just above the plasmon, is looked for only where the plasmon lies under 5 eV.", "At 633 nm, depending on the polarisation, the reflectance runs from 21 to 29%, a contrast of 8 points.", "Between 0.5 and 5 eV, a small sphere of it in water absorbs with its most prominent peak at 1.63 eV, where its cross-section for each volume is 21 μm² per μm³ and ε is −3.3 + 2.8i for the polarisation that absorbs most. By 5 eV that cross-section has risen further, to 32. The sphere's plasmon needs ε₁ near −3.5 and a small ε₂.", "From 0.3 eV, the lowest energy that is looked at, to 1.67 eV the crystal is hyperbolic: ε₁ is negative for one polarisation and positive for another, and in both larger in size than ε₂. The loss matters least at 0.92 eV, where ε is −28 + 4.1i along b and 9.0 + 0.02i nearly perpendicular to the bc plane. Its upper end is set by the negative ε₁, and just beyond it ε is −2.7 + 2.7i along b.", "Its free electrons move almost only along one direction. Such a metal often opens a gap by a Peierls distortion, which needs a larger cell or less symmetry than the relaxation allows.", "The remaining notes are on the crystal's structure and ground state.", "Another structure of this formula, one built by analogy with a form of La₂CuS₄, in space group P2_1/c, lies 32 meV per atom below the crystal."]}, "run_times": {"this_property": ["r²SCAN single point with independent-particle optics (14 atoms, 240 k-points, 120-point k-mesh for the optics, 166 bands, k·p interpolation between the k-points): 39 s on 16 vCPUs (AMD EPYC)."]}}